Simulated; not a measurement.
{"formula": "TiSb", "space_group": "P2_13", "property": "plasma frequency and Fermi velocity", "method": {"name": "r²SCAN", "program": "The DFT code and BoltzTraP2 26.3.1", "known_error": "In our tests on 28 metals, its plasma frequencies missed the measured ones by 13% in the median and were mostly too high, most of all in the magnets Fe and FeSn, at 1.7 and 2.6 times the measured."}, "notes": ["BoltzTraP2 interpolated the bands from 195 irreducible k-points. The sums over the Fermi surface are at 300 K, without spin–orbit coupling. The plasma frequency is Drude's, unscreened. All electrons are taken to have one mean free path λ, which isn't calculated. Correlations that make electrons heavier are left out."], "structure": {"cell": {"a": 5.393}, "sites": [["Ti", "4a", 0.109, 0.109, 0.109], ["Sb", "4a", 0.4079, 0.4079, 0.4079]], "relaxed_in": "r²SCAN", "starting_structure": "a calculated one from the Open Quantum Materials Database"}, "values": {"plasma_frequency_eV": 3.44, "rms_fermi_velocity_1e5_m_per_s": 4.09, "resistivity_times_mean_free_path_1e-16_ohm_m2": 17.6}, "ground_state": {"method": "r²SCAN", "program": "dft", "energy_above_hull_meV_per_atom": 34, "magnetic_order": "none"}, "notes_on_the_results": {"notes": ["On their own k-mesh, these sums have 0.53 states per eV and atom at the Fermi level.", "The remaining notes are on the crystal's structure and ground state.", "The crystal lies 34 meV per atom above another structure of this formula, a measured one (COD 1531830) in space group P6_3/mmc."]}, "run_times": {"this_property": ["r²SCAN single point with band energies, 2 runs (8 atoms, 250 k-points): 13 s (bands at 35 k-points) and 20 s (bands at 88 k-points) on 4 vCPUs (AMD EPYC).", "r²SCAN single point with band energies, 3 runs (8 atoms, 250 k-points): from 14 s (bands at 195 k-points) to 18 s (bands at 320 k-points) on 16 vCPUs (AMD EPYC), summing to 50 s.", "BoltzTraP2, band interpolation and Boltzmann transport, 3 runs (8 atoms, 6 bands): from 3 s (35 irreducible k-points) to 4 s (195 irreducible k-points) on 4 vCPUs (AMD EPYC), summing to 11 s.", "Together these used 16 vCPU-minutes."]}}